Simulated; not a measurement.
{"formula": "Mg12Ga6Al", "space_group": "R-3", "property": "optical response and colour of a metal", "method": {"name": "r²SCAN", "program": "dft", "known_error": "In our tests on 21 metals, its reflectance near 633 nm missed the measured one by 4 percentage points in the median, but by 19 to 28 in copper, TiN and AuAl₂, and in an earlier test by 38 in VN."}, "notes": ["The spectrum is that of independent particles, without local fields or spin–orbit coupling. The free electrons' damping isn't calculated, but taken as 0.1 eV. The transitions between bands are smeared by 0.1 eV, and their lifetimes, which would smooth peaks and dips, are left out.", "A reflectance is a flat surface's at normal incidence, and the colour is that of its mirror reflection in daylight. They and ε are means over polarisations. The film is free-standing and has that mean ε, and the sunlight is AM1.5G. The sphere is far smaller than the wavelength, and a value for a range is a mean over photon energy.", "The lowest plasmon is taken as the first energy at which ε₁ rises through zero with an ε₂ under 2, or under 5 if that zero is sharp. The strongest peak of energy loss can lie far higher. Over 8 eV ε₁ often grazes zero, so the plasmon can be many eV wide, and another zero could have counted. Its energy hasn't been tested against measurement."], "values": {"unscreened_plasma_energy_of_free_electrons_eV": 5.37, "polarisation_of_plasmon_and_onset": "none, as they are those of the mean ε", "lowest_plasmon_eV": 12.62, "interband_onset_eV": null, "reflectance_percent": {"450 nm": 86, "550 nm": 85, "633 nm": 85, "650 nm": 85}, "permittivity_at_633_nm": {"ε1": -37, "ε2": 23}, "interband_ε2": {"0.5 eV": 214, "0.75 eV": 117, "1 eV": 86, "1.25 eV": 60, "1.5 eV": 45, "2 eV": 21, "3 eV": 6.2, "5 eV": 1.3}, "plasmonic_quality_−ε1/ε2_at_633_nm": 1.6, "colour_CIELAB": {"L*": 94, "a*": 0, "b*": 0, "C*": 0}, "sunlight_absorbed_by_an_opaque_piece_percent": 15, "daylight_through_a_10_nm_film_percent": 14, "width_of_hyperbolic_range_eV": 0.0, "absorption_of_a_small_sphere_in_water_um2_per_um3": {"400 to 700 nm": 5.3, "700 to 1350 nm": 1.5}, "mean_interband_ε2_from_800_to_2500_nm": 94}, "structure": {"cell": {"a": 13.122, "c": 7.511}, "sites": [["Mg", "18f", 0.0072, 0.1384, 0.6659], ["Mg", "18f", 0.0669, 0.5664, 0.6691], ["Ga", "18f", 0.0264, 0.2753, 0.3364], ["Al", "3a", 0, 0, 0]], "relaxed_in": "r²SCAN", "starting_structure": "a calculated one from the Alexandria database"}, "ground_state": {"method": "r²SCAN", "program": "dft", "energy_above_hull_meV_per_atom": 88, "magnetic_order": "none"}, "notes_on_the_results": {"notes": ["The free electrons' plasma energy is 5.37 eV (5.3 across c and 5.5 along c). With the transitions between bands, the lowest plasmon lies at 12.62 eV, where the mean ε₁ rises through zero and ε₂, with the free electrons' part, is 0.08.", "The mean ε₂ of the transitions between bands is already over 1 at 0.3 eV, the lowest energy that is looked at, so no onset is given. A clear window, in which it stays under 1 just above the plasmon, is looked for only where the plasmon lies under 5 eV.", "At 633 nm, depending on the polarisation, it reflects 84% across c and 87% along c, a contrast of 3 points.", "The absorption of a small sphere of it in water has no strong, clear peak between 0.5 and 5 eV, but rises to 95 μm² per μm³ by 5 eV. The sphere's plasmon needs ε₁ near −3.5 and a small ε₂."]}, "run_times": {"this_property": ["r²SCAN single point with independent-particle optics (19 atoms, 200 k-points, 100-point k-mesh for the optics, 211 bands, k·p interpolation between the k-points): 56 s on 16 vCPUs (AMD EPYC)."]}}